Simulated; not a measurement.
{"formula": "Zn3Se2S", "space_group": "Cc", "property": "large polarons", "method": {"name": "r²SCAN, by Fröhlich's model and Feynman's solution of it, from the band masses, the Born charges and the vibrations at Γ", "program": "dft", "known_error": "In our tests on six simple semiconductors and halides, the electrons' coupling lay within 20% of the value that follows from measurements in five (listed by Devreese, arXiv:cond-mat/0004497) and was half of it in CuCl (whose measured phonon we took from memory), and holes, edges of d or f bands and compounds of Pb, Bi or Po weren't tested."}, "notes": ["Spin–orbit coupling is left out. Where an edge is made of the levels of Se, other than s levels, it can change that carrier's mass severalfold, and the other values change with the mass.", "Masses are in electron masses, at the polar phonons' energy from each band edge, and α is the Fröhlich coupling. The model leaves out short-range forces, which can trap a carrier whatever its α.", "The remaining notes are on the crystal's structure and ground state.", "The gap in r²SCAN is typically 20 to 30% too narrow, by our tests."], "values": {"electron_frohlich_coupling": 0.427, "electron_polaron_binding_meV": 15, "electron_polaron_mass_m_e": 0.16, "hole_frohlich_coupling": 0.958, "hole_polaron_binding_meV": 33, "hole_polaron_mass_m_e": 0.8, "mean_longitudinal_polar_phonon_meV": 34}, "structure": {"cell": {"a": 6.825, "b": 11.823, "c": 6.822, "beta": 109.44}, "sites": [["Zn", "4a", 0, 0.0775, 0], ["Zn", "4a", 0.0034, 0.2432, 0.513], ["Zn", "4a", 0.0186, 0.4165, 0.0135], ["Se", "4a", 0.3817, 0.084, 0.1335], ["Se", "4a", 0.3826, 0.2521, 0.6334], ["S", "4a", 0.3823, 0.4187, 0.1342]], "relaxed_in": "r²SCAN", "starting_structure": "a calculated one from the Alexandria database"}, "ground_state": {"method": "r²SCAN", "program": "dft", "energy_above_hull_meV_per_atom": 5, "magnetic_order": "none"}, "notes_on_the_results": {"notes": ["ε∞ is 6.08 and ε₀ is 9.20, and 1/ε∞ − 1/ε₀, as a mean over directions, is 0.0558. The longitudinal polar modes that screen most lie between 29 and 40 meV.", "Electrons, at Γ: the conductivity mass is 0.15, and α uses ⟨√m⟩² = 0.15. Summed over the polar modes, α is 0.43, and with a mean phonon of 34 meV the length √(ħ/2mω) is 27.4 Å. The polaron is bound by 14.8 meV, and its mass is 0.16.", "Holes, at Γ: the conductivity mass is 0.66, and α uses ⟨√m⟩² = 0.74, over 3 bands. Summed over the polar modes, α is 0.96, and with a mean phonon of 34 meV the length √(ħ/2mω) is 12.2 Å. The polaron is bound by 33.4 meV, and its mass is 0.80. By direction and band, the masses run from about 0.13 to 2.7 or more, so one mass stands for them only roughly. The band is no ellipsoid, and by a rough estimate its warping could change the polaron's mass by a tenth to a fifth.", "Each band within 0.12 eV of an edge is calculated out to 0.4 Å⁻¹ from it, and interpolated smoothly between the calculated directions. The conductivity mass is from the carriers' mean squared speed in those bands, by Boltzmann's weights. Their kT is set to two fifths of the phonons' energy, so that a parabolic band's current would be carried at that energy.", "For the coupling and the range of masses, a band is taken as a parabola in each direction, which understates α and the polaron's mass where it flattens further out. Where it doesn't reach the phonons' energy, the parabola is fitted where it comes nearest to that, and is rough. In the coupling, a split-off band counts by its Boltzmann factor at 300 K, or is left out if it's over 0.04 eV away and flat in some direction. A polaron's mass is the conductivity mass times the factor that Feynman's whole solution gives for the ellipsoid that best fits its band."]}, "run_times": {"this_property": ["r²SCAN DFPT Γ-point phonons, permittivity and Born charges with their ground state (12 atoms, 4×4×4 k-mesh, 6×6×6 k-mesh for the density and further k-points of its own for the field's response): 2.6 min on 16 vCPUs (AMD EPYC).", "r²SCAN single point with band energies (12 atoms, 36 k-points, bands at 105 k-points): 17 s on 16 vCPUs (AMD EPYC).", "r²SCAN single point with band energies (12 atoms, 36 k-points, bands at 169 k-points): 6.3 min on 4 vCPUs (Intel Xeon).", "Together these used 72 vCPU-minutes."]}}